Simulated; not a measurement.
{"formula": "NaPuF5", "space_group": "P-1", "property": "effective masses", "method": {"name": "r²SCAN without spin–orbit coupling or phonons, as the bare bands' conductivity masses, averaged over each edge's carriers at 300 K", "program": "The DFT code and BoltzTraP2 26.3.1"}, "notes": ["A carrier's mass is the harmonic mean over directions.", "The distance to the next band is the least at one k-point, among the states within 0.1 eV of the edge.", "A density-of-states mass is that of one band with both spins which would hold as many carriers.", "The moments are held in their order, which a real crystal may have lost at 300 K. Another order, even of nearly the same energy, can halve or double a heavy mass.", "Values are capped at 50 mₑ. A heavier mass is only rough, and the interpolation's noise can make it far too light.", "In reality an actinide's 5f bands are much changed by spin–orbit coupling and by correlation, which are left out, so the figures for any edge that is made of them are only a rough guide.", "Coordinates of k are in the reciprocal axes of the conventional cell.", "The remaining notes are on the crystal's structure and ground state.", "A partly filled 5f shell has several states in r²SCAN, and a calculation can end in one that is up to 0.1 eV per atom above the lowest, with another gap and another ranking of the magnetic orders.", "r²SCAN puts the filled 5f levels of plutonium too high and the empty ones too low, so the real gap may be much wider than r²SCAN's, as it was by 1.5 to 2 eV in our tests of three dioxides.", "r²SCAN can choose the wrong magnetic order, or give one to a crystal that really has none."], "caution": "Some of these results are doubtful; see the notes after them.", "values": {"electron_mass_mₑ": 24, "electron_masses_by_direction_mₑ": {"along a": 8.2, "at 2° from b": "over 50", "at 2° from the normal to the ab plane": "over 50"}, "electron_density_of_states_mass_mₑ": 12, "effective_density_of_conduction_states_at_300_K_per_cm3": 1.1e+21, "conduction_bottom_at": "zone-boundary point k = (0.5, 0, −0.5)", "distance_to_the_next_conduction_band_of_its_spin_eV": 0.1, "distance_to_the_conduction_bottom_of_the_other_spin_eV": 0.92, "hole_mass_mₑ": 12, "hole_masses_by_direction_mₑ": {"normal to the bc plane": 5.1, "at 10° from the normal to the ab plane": 22, "at 9° from b": "over 50"}, "hole_density_of_states_mass_mₑ": 5.9, "effective_density_of_valence_states_at_300_K_per_cm3": 3.6e+20, "valence_top_at": "Γ", "distance_to_the_next_valence_band_of_its_spin_eV": 0.22, "distance_to_the_valence_top_of_the_other_spin_eV": 2.05}, "structure": {"cell": {"a": 3.973, "b": 5.448, "c": 10.211, "alpha": 117.39, "beta": 93.57, "gamma": 91.23}, "sites": [["Na", "2i", 0.5603, 0.1942, 0.7209], ["Pu", "1a", 0, 0, 0], ["Pu", "1g", 0, 0.5, 0.5], ["F", "2i", -0.0047, 0.8495, 0.7385], ["F", "2i", 0.0493, 0.2758, 0.6256], ["F", "2i", 0.487, 0.9064, 0.0879], ["F", "2i", 0.1301, 0.4275, 0.1075], ["F", "2i", 0.4937, 0.7473, 0.5413]], "relaxed_in": "r²SCAN", "starting_structure": "a calculated one from the Alexandria database"}, "ground_state": {"method": "r²SCAN", "program": "dft", "energy_above_hull_meV_per_atom": 58, "magnetic_order": "ferromagnetic", "kind_of_order_is_decided_in_this_method": false}, "notes_on_the_results": {"notes": ["Electrons, whose edge lies at the zone-boundary point k = (0.5, 0, −0.5): 8.23 mₑ along a, 590 at 2° from b and over 2100 at 2° from the normal to the ab plane, with a harmonic mean of 24.3. Their density-of-states mass, that of one band with both spins which would hold as many carriers as all their valleys do, is 12.2 mₑ. At the edge's own wavevector, the next band of its spin lies 0.19 eV higher. Among the states within 0.1 eV of the edge, that vertical distance falls to about 0.10 eV. The other spin's edge lies about 0.92 eV higher.", "Holes, whose edge lies at Γ: 5.14 mₑ normal to the bc plane, 22.3 at 10° from the normal to the ab plane and 61 at 9° from b, with a harmonic mean of 11.7. Their density-of-states mass, that of one band with both spins which would hold as many carriers as all their valleys do, is 5.90 mₑ. At the edge's own wavevector, the next band of its spin lies 0.28 eV lower. Among the states within 0.1 eV of the edge, that vertical distance falls to about 0.22 eV. The other spin's edge lies about 2.05 eV lower.", "HSE06 puts the conduction bottom at zone-boundary point k = (0.5, 0, 0), so the electrons' masses may differ from these.", "The gap of these bands, 1.18 eV, is well under HSE06's, 3.35, so their edges may be other states than the real ones, or have other shapes.", "The remaining notes are on the crystal's structure and ground state.", "The crystal's relaxation moved far from the starting structure.", "The ground state's moments on plutonium are the spins alone, without the orbital moments that spin–orbit coupling brings. The real moments on plutonium, and their order, may be quite different, or they may vanish.", "The magnetic order is undecided, since the states that were compared may fill their orbitals differently."], "on_the_method": {"known_error": "We have no test on magnets or on bands as narrow as its electrons' and holes', whose masses depend strongly on the functional, and whose real carriers often hop as small polarons."}}, "run_times": {"this_property": ["r²SCAN single point with band energies, 4 runs (14 atoms, 200 k-points, spin-polarised): from 1.9 min (bands at 132 k-points) to 3.5 min (bands at 320 k-points) on 16 vCPUs (Intel Xeon), summing to 9.7 min.", "BoltzTraP2, band interpolation and Boltzmann transport (14 atoms, 6 bands, 238 irreducible k-points): 5 s on 4 vCPUs (AMD EPYC).", "Together these used 2.6 vCPU-hours."]}}